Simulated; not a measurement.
{"formula": "TlSnSbO6", "space_group": "P4_2nm", "property": "effective masses", "method": {"name": "r²SCAN without spin–orbit coupling or phonons, as the bare bands' conductivity masses, averaged over each edge's carriers at 300 K", "program": "The DFT code and BoltzTraP2 26.3.1"}, "notes": ["A carrier's mass is the harmonic mean over directions.", "The distance to the next band is the least at one k-point, among the states within 0.1 eV of the edge.", "Spin–orbit coupling on its heavy atoms can change the masses markedly.", "Coordinates of k are in the reciprocal axes of the conventional cell.", "The remaining notes are on the crystal's structure and ground state.", "The gap of an oxide of Zn, Cd, In or tetravalent Sn in r²SCAN is often half the real one."], "caution": "Some of these results are doubtful; see the notes after them.", "values": {"electron_mass_mₑ": 0.17, "electron_masses_by_direction_mₑ": {"in the ab plane": 0.18, "along c": 0.16}, "electron_density_of_states_mass_mₑ": 0.17, "effective_density_of_conduction_states_at_300_K_per_cm3": 1.8e+18, "conduction_bottom_at": "Γ", "distance_to_the_next_conduction_band_eV": 3.08, "hole_mass_mₑ": 2.0, "hole_masses_by_direction_mₑ": {"in the ab plane": 1.7, "along c": 3.0}, "hole_density_of_states_mass_mₑ": 2.2, "effective_density_of_valence_states_at_300_K_per_cm3": 8e+19, "valence_top_at": "Γ", "distance_to_the_next_valence_band_eV": 0.0}, "structure": {"cell": {"a": 4.836, "c": 9.74}, "sites": [["Tl", "2a", 0, 0, 0], ["Sn", "2a", 0, 0, 0.3316], ["Sb", "2a", 0, 0, 0.667], ["O", "4c", 0.1792, 0.1792, 0.5044], ["O", "4c", 0.1986, 0.1986, 0.8164], ["O", "4c", 0.2084, 0.2084, 0.1776]], "relaxed_in": "r²SCAN", "starting_structure": "a calculated one from the Alexandria database"}, "ground_state": {"method": "r²SCAN", "program": "dft", "energy_above_hull_meV_per_atom": 25, "magnetic_order": "none"}, "notes_on_the_results": {"notes": ["HSE06 puts the valence top near k = (0.47, 0, 0), so the holes' masses may differ from these.", "The gap of these bands, 0.70 eV, is well under HSE06's with spin–orbit coupling, 1.67, so a light band's mass is probably too light."], "on_the_method": {"known_error": "These bands' gap is far from HSE06's, which our tests don't cover, and a light band's mass can then be off by a factor of two or more."}}, "run_times": {"this_property": ["r²SCAN single point with band energies (18 atoms, 100 k-points, bands at 32 k-points): 28 s on 4 vCPUs (Intel Xeon).", "r²SCAN single point with band energies, 5 runs (18 atoms, 100 k-points): from 19 s (bands at 152 k-points) to 49 s (bands at 320 k-points) on 16 vCPUs (Intel Xeon), summing to 2.5 min.", "BoltzTraP2, band interpolation and Boltzmann transport (18 atoms, 5 bands, 571 irreducible k-points): 15 s on 4 vCPUs (AMD EPYC).", "Together these used 43 vCPU-minutes."]}}